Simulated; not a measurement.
{"step": "Rh(hfac)(CO)2* → Rh(hfac)(CO)* + CO*", "covered_by": "H*, 12 in the cell, or 7.6 a nm²", "abbreviations": {"hfac": "hexafluoroacetylacetonate, C5HO2F6"}, "face": "Rh(111)", "about": "Part of a network of reactions for the thermal atomic layer deposition of Rh on itself. The slab was cut from the crystal at rev-vdW-DF2's lattice (a = 3.811 Å), and is 6.6 Å thick, with its lowest 50% of atoms held. In rev-vdW-DF2's tests of this slab with Cl, CO and an adatom, a finer k-mesh than the energies' moved an energy of adsorption by up to 0.01 eV (0.6%), a wider cell (where the site was the same) by 0.04 eV (2.1%), and more held layers by 0.06 eV (3.0%), where the percentages are of those energies' mean size. The clean slab has no moment in rev-vdW-DF2, but r²SCAN+rVV10 has a magnetic state that is 3 meV an atom lower, which isn't used.", "method": "Plane-wave PAW DFT in our DFT code. rev-vdW-DF2 made the structures and vibrations, from starts that learned potentials proposed, and r²SCAN+rVV10, optB88-vdW and RPBE are single points on those structures. optB88-vdW is close kin to rev-vdW-DF2, so their agreement shows little. RPBE has no dispersion, so it binds large fragments too weakly, to the slab and to each other. A star marks what is adsorbed. Energies are electronic, with no zero-point energy unless they say so. PET-MAD ran with D3 dispersion. The slab is Rh100, with its lowest 50 atoms held, in a cell of 1.57 nm² by 25 Å, with a dipole correction. Its k-mesh is 2×2 shifted for structures and 3×3 for energies, which are extrapolated from a Gaussian smearing of 0.2 eV. Each energy had a search for lower electronic states. rev-vdW-DF2's also tested for a magnet, and the other methods have spin only where it found one. In a bond or a structure the slab's atoms are marked (s) and the layer's (l), and z is from the slab's highest atom under the layer alone. Atoms count as bonded within 1.22 times the sum of their covalent radii plus 0.1 Å, and hollows of different stacking aren't told apart. Wavenumbers are with the slab held still, so by the reduced mass the stretch of a bond to one of its atoms is too low, by up to about half where that atom is much the lighter. The layer is held still too, so the stretch of a heavy atom's bond to one of its light atoms can be several times too low. The layer's copies are spectators, and whatever the equation names is added to them. Every structure has that same count, which stay whole on the slab but are arranged anew, and its energy is taken against the layer alone, as its own search arranged it, which needn't be the lowest way. What is added can squeeze the spectators into the rest of a small cell, which can cost more than on a wide face at this coverage. Only a metal atom that is added, bare or in a complex, may bond to spectators, and not if one of its ligands is their like. Any other bond to one counts as another species, and so as another step. Whether such a layer would form, or last at a process's temperature, isn't tested here. Each reactant and product is at its lowest found, in a cell of its own with the whole layer. But Rh(hfac)(CO)2* was sought by landing the free molecule, so a lower form may lie behind a barrier. A path may pass through such a form, and the values still count from the given one.", "the_layer_alone_in_rev-vdW-DF2": {"copies_by_their_bonds": {"H to 3 Rh": 12}}, "search": "The learned potential PET-MAD began 18 scans and 40 guesses with the bonds half made, tried tops in 64 further arrangements of the spectators, and refined the lowest. DFT tried 3 of its lowest paths, and a lower one may exist. Moves between sites, of the spectators too, are taken to be faster than the step.", "known_errors": ["Against 15 barriers of small molecules on Ru, Rh, Ir and NiAl, derived from measurements (three are those of functionals that match molecular beams, one of them RPBE), the mean absolute error was 0.41 eV (46% of the mean size) in rev-vdW-DF2, 0.50 (55%) in r²SCAN+rVV10, 0.35 (39%) in optB88-vdW and 0.16 (18%) in RPBE. On average rev-vdW-DF2 put the 7 from the gas 0.56 eV (77%) too low, the 5 splittings on the surface 0.29 eV (31%) too low and the 3 recombinations 0.28 eV (22%) too high. In rev-vdW-DF2, 29 differences between them of over 0.2 eV (0.87 on average) were 58% off, and 86% had the right sign. So rev-vdW-DF2 missed our pass mark (0.2 eV and 25%, with differences under 50% off and 85% right in sign). RPBE met it. Trends between faces are barely tested. No measured case had a halogen, a precursor or a large ligand, or was on Mo or a silicide.", "In all 26 whole reactions that were checked against tabulated enthalpies (of metal halides, carbonyls and RuO₄), all four methods put the way from the gaseous precursor to the film too far uphill, by a mean 1.6 to 1.9 eV a molecule (47% to 57% of the mean size). Their spread doesn't show this error, and how it's shared among the steps is unknown.", "That check is of clean faces. Among spectators only two values were checked, water's binding among O on Ru and CO's barrier to burning among O on Rh (with 0.44 of a layer, against the measured 0.5), and the mean absolute error was 0.18 eV (20% of the mean size) in rev-vdW-DF2, 0.33 (37%) in r²SCAN+rVV10, 0.18 (21%) in optB88-vdW and 0.27 (30%) in RPBE. These are too few for a pass.", "A lower arrangement may exist. A fragment that is no step's reactant has seldom had such a start.", "Of 161 random states and tops on covered faces, a search twice as long from another seed found one lower by over 0.1 eV for 29 (18%), by 1.12 eV at most, and only a higher one for 25. It found one for 1 of the 2 that had none.", "In 14 random cases with no spin in the narrower cells, VASP's r²SCAN+rVV10 gave the saddles' heights over their two ends within 0.008 eV of this program's on average (1.0% of their mean size), and 0.04 eV at worst."], "outcome": "The top is a saddle that was converged on DFT's forces, with a negative curvature along its mode. DFT relaxations from its two sides gave the structures before and after it. Those could stop at 0.05 eV/Å, so either may be a shelf and no true minimum.", "top_above_the_reactants_eV": {"covered": {"rev-vdW-DF2": 0.29, "r²SCAN+rVV10": 0.29, "optB88-vdW": 0.32, "RPBE": 0.38, "range": "0.09 eV, 28% of their mean size (0.03 eV without RPBE)"}, "clean": {"rev-vdW-DF2": 0.4, "r²SCAN+rVV10": 0.44, "optB88-vdW": 0.38, "RPBE": 0.27}}, "top_above_the_free_molecule_eV": {"covered": {"rev-vdW-DF2": -2.78, "r²SCAN+rVV10": -3.61, "optB88-vdW": -2.78, "RPBE": 0.4, "range": "4.01 eV, 168% of their mean size (0.83 eV without RPBE)", "signs": "differ, but only by RPBE's"}, "clean": {"rev-vdW-DF2": -2.98, "r²SCAN+rVV10": -3.82, "optB88-vdW": -3.04, "RPBE": -0.14}}, "rise_of_the_top_from_the_clean_face_eV": {"rev-vdW-DF2": 0.2, "r²SCAN+rVV10": 0.21, "optB88-vdW": 0.26, "RPBE": 0.54, "range": "0.34 eV, 112% of their mean size (0.06 eV without RPBE)", "signs": "agree"}, "entrance": "PET-MAD pressed the molecule through the layer onto the slab and lifted it off in several ways, and DFT relaxed only the highest point of the lowest one or two, with the height of its centre held and springs that keep its bonds from stretching far, which can raise it. A point whose layer then moved by over 0.8 Å is passed over, so the easiest way in may be lower. It lay 3.4 Å from the slab, and at -0.72 eV against the free molecule in rev-vdW-DF2. So no clear barrier over the gas was seen, but the potential may hide one further in.", "rates": {"about": "By transition-state theory, at kT/h over the highest in free energy of the top and the two sides, with no tunnelling, diffusion or count of equivalent paths. Where two fragments meet, a constant is per site, and is to be multiplied by both coverages. The adsorbate's atoms vibrate harmonically on a rigid slab, with imaginary modes and those under 50 cm⁻¹ raised to that, which understates the entropy of what is loosely bound. They leave out the layer's own vibrations and the entropy of its arrangements. The products apart have no energy here, so no rise to them is counted.", "°C": [200, 300, 400], "forward": {"rev-vdW-DF2_zero_point_change_to_the_top_eV": -0.04, "rev-vdW-DF2_prefactor_over_the_top_at_300_°C_per_s": "2.2e+12", "log10_rate_constant_per_s": {"rev-vdW-DF2": [9.7, 10.2, 10.5], "r²SCAN+rVV10": [9.7, 10.2, 10.5], "optB88-vdW": [9.3, 9.9, 10.3], "RPBE": [8.6, 9.3, 9.8], "range": [1.1, 0.9, 0.7], "range_without_RPBE": [0.4, 0.3, 0.2]}}, "from_the_gas": {"about": "Of an ideal gas that is trapped at every collision, and then either leaves or takes this step, on 15 sites a nm². It assumes a free way to where the path begins, which may be a ready hole in the layer, so the real chance may be orders of magnitude lower.", "collisions_per_site_and_s_at_10_Pa": [4200.0, 3800.0, 3500.0], "log10_chance_per_collision_if_the_way_in_is_free": {"rev-vdW-DF2": [0.0, 0.0, 0.0], "r²SCAN+rVV10": [0.0, 0.0, 0.0], "optB88-vdW": [0.0, 0.0, 0.0], "RPBE": [-11.2, -10.5, -10.0], "range": [11.2, 10.5, 10.0], "range_without_RPBE": [0.0, 0.0, 0.0]}}}, "in_rev-vdW-DF2": {"apart": {"Rh(hfac)(CO)2*": "Rh to 3 Rh; C to 1 Rh (×5); O to 1 Rh"}, "along_the_path": {"before": {"eV_against_the_top_on_the_structures_mesh": -0.02, "parting_Rh1–O3_Å": 2.27, "bonded": "Rh to 3 Rh; C to 3 Rh; C to 1 Rh (×4); O to 1 Rh"}, "top": {"eV_against_the_top_on_the_structures_mesh": 0.0, "parting_Rh1–O3_Å": 2.54, "bonded": "Rh to 3 Rh; C to 3 Rh; C to 1 Rh (×4); O to 1 Rh"}, "after": {"eV_against_the_top_on_the_structures_mesh": -0.16, "parting_Rh1–O3_Å": 3.4, "bonded": "Rh to 3 Rh; C to 3 Rh; C to 1 Rh (×4); O to 1 Rh"}}, "at_the_top": {"bonds_to_the_slab_Å": {"Rh1–Rh(s)": [2.54, 2.67, 2.74], "C2–Rh(s)": [2.02, 2.08, 2.08], "C4–Rh(s)": [2.01], "O6–Rh(s)": [2.26], "C7–Rh(s)": [2.17], "C8–Rh(s)": [2.21], "C10–Rh(s)": [2.2]}, "own_bonds_Å": {"C2–O3": 1.22, "Rh1–C4": 2.0, "C4–O5": 1.17, "Rh1–O6": 2.12, "O6–C7": 1.35, "C7–C8": 1.45, "C8–C10": 1.47, "Rh1–O11": 2.03, "C10–O11": 1.35, "C10–C12": 1.55, "C12–F13": 1.35, "C12–F14": 1.36, "C12–F15": 1.36, "C7–C16": 1.54, "C16–F17": 1.35, "C16–F18": 1.35, "C16–F19": 1.35}, "bader_charge_e": -0.99, "bader_charges_e": {"Rh1": 0.71, "C2": 0.65, "O3": -1.05, "C4": 0.85, "O5": -1.06, "O6": -1.0, "C7": 0.56, "C8": -0.09, "C10": 0.56, "O11": -0.96, "C12": 1.76, "F13": -0.64, "F14": -0.61, "F15": -0.64, "C16": 1.76, "F17": -0.64, "F18": -0.64, "F19": -0.61}, "work_function_eV": {"the_layer_alone": 5.48, "with_it": 5.85}, "wavenumbers_cm-1": "78i 44 60 60 65 69 79 83 96 120 134 150 163 175 182 201 213 227 239 277 300 320 339 344 373 386 405 416 439 452 475 483 501 507 556 571 608 634 655 719 769 795 890 976 1006 1066 1079 1099 1101 1142 1191 1198 1255 1385 1546 1833 3058", "to_the_nearest_spectators_Å": ["F17–H(l) 2.72", "F15–H(l) 2.75", "F18–H(l) 3.08"], "structure_Å": "Rh1 0.00 0.00 2.05; C2 -0.47 -2.91 1.36; O3 -0.42 -2.46 2.50; C4 -1.92 0.55 2.16; O5 -2.70 0.67 3.03; O6 2.00 -0.72 2.12; C7 3.04 0.14 2.19; C8 2.97 1.58 2.14; H9 3.86 2.08 2.54; C10 1.77 2.43 2.17; O11 0.52 1.94 2.36; C12 1.91 3.63 3.13; F13 0.93 4.54 2.96; F14 1.84 3.20 4.41; F15 3.10 4.27 3.01; C16 4.13 -0.43 3.12; F17 4.42 -1.72 2.84; F18 5.28 0.28 3.08; F19 3.67 -0.39 4.39; Rh(s) -0.48 -1.51 -0.10; Rh(s) -1.83 0.78 0.17; Rh(s) 0.84 0.77 -0.22; Rh(s) -1.80 -3.85 0.08; Rh(s) 0.85 -3.85 0.06; Rh(s) 2.22 -1.52 0.02; Rh(s) 3.54 0.77 0.17; Rh(s) 2.14 3.08 0.11; H(l) 6.28 -2.35 0.96; H(l) 4.89 4.67 0.96; H(l) 6.22 2.32 0.98"}}, "run_times": ["a search for a fragment's layers with the learned potential PET-MAD (137 atoms): 1,607 s on 16 vCPUs (AMD EPYC).", "anneals by molecular dynamics, and relaxations with a learned potential, and not DFT (112 atoms): 58 s on one shared H100.", "relaxations with a learned potential, and not DFT (112 atoms): 1 s on one shared H100.", "rev-vdW-DF2 relaxation of a slab in our DFT code, 4 runs (112 atoms): 64 to 84 s each on 16 vCPUs (AMD EPYC).", "rev-vdW-DF2 single point on a slab in our DFT code, with a search for lower electronic states, 4 runs (112 to 131 atoms): 107 to 1,405 s each on 16 vCPUs (AMD EPYC, Intel Xeon).", "a search for a fragment's poses with the learned potential PET-MAD (119 atoms): 3,265 s on 16 vCPUs (Intel Xeon).", "a search for a step's saddles with the learned potential PET-MAD, 2 runs (119 to 131 atoms): 1,345 to 2,098 s each on 16 vCPUs (Intel Xeon).", "a search for a fragment's poses among spectators with the learned potential PET-MAD (131 atoms): 2,152 s on 16 vCPUs (Intel Xeon).", "rev-vdW-DF2 search for a saddle and its ends in our DFT code, with the learned potential PET-MAD choosing the steps (131 atoms): 1,806 s on 16 vCPUs (Intel Xeon).", "r²SCAN+rVV10 single point on a slab in our DFT code, with a search for lower electronic states, 2 runs (112 to 131 atoms): 279 to 621 s each on 16 vCPUs (AMD EPYC, Intel Xeon).", "optB88-vdW single point on a slab in our DFT code, with a search for lower electronic states, 2 runs (112 to 131 atoms): 93 to 266 s each on 16 vCPUs (AMD EPYC, Intel Xeon).", "RPBE single point on a slab in our DFT code, with a search for lower electronic states, 2 runs (112 to 131 atoms): 67 to 232 s each on 16 vCPUs (AMD EPYC, Intel Xeon).", "rev-vdW-DF2 force constants of an adsorbate by finite differences in our DFT code, 4 runs (131 atoms): 833 to 3,461 s each on 16 vCPUs (AMD EPYC, Intel Xeon)."]}